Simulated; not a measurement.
{"formula": "CdBeS2", "space_group": "Pna2_1", "property": "doping limits", "method": {"name": "r²SCAN supercells of the charged native defects, at one k-point, corrected for their size, and set against HSE06's band edges", "program": "VASP 6.6.1, with our DFT code for the band edges and the permittivity, and pydefect 0.10.1 for the correction", "known_error": "Where two crystals' limits differed by 0.75 eV or more, the one with the lower value had reached the higher measured carrier density in 26 of 26 p-type pairs, mostly against three oxides, and 36 of 47 n-type ones, and in wide gaps the limits can be too hopeful by 0.7 eV or more."}, "notes": ["The limits are from vacancies of Cd, Be and S; interstitial Cd, Be and S; the antisites S on Cd, S on Be, Cd on S and Be on S. Net charges are in brackets, with any spin. With its electrons paired, each is taken at its usual charges, or, if it has none, at growing charges of both signs, up to one that is too great for it, and beyond 4 only as far as its ions' full charges lead. Unpaired electrons are tried where one of those states has a level for them. A listed state needn't be the defect's stable one anywhere in the gap, and at a high charge may include carriers that the host traps beside it. The supercell has 64 atoms, and its images lie 11.8 Å apart. There, at one mean-value k-point, away from Γ, VASP relaxed 81 defect structures with PBEsol, and then, with r²SCAN, each defect's best at each charge that it held. A relaxation stops, often at its first step in the second functional, once it is predicted to gain under 4 meV more in the first or 8 meV in the second, and that gain is counted. One that runs out of steps may have up to 50 meV left. The size correction (after Kumagai and Oba) uses a static permittivity of 8.5 to 9.1 by axis.", "A limit is the Fermi level at which the first of these native defects costs nothing, and says nothing of whether a dopant dissolves or is shallow.", "The remaining notes are on the crystal's structure and ground state.", "The gap in r²SCAN is typically 20 to 30% too narrow, by our tests."], "structure": {"cell": {"a": 6.443, "b": 7.657, "c": 6.196}, "sites": [["Cd", "4a", 0.0892, 0.1223, 0], ["Be", "4a", 0.0707, 0.6257, 0.0008], ["S", "4a", 0.0502, 0.596, 0.6592], ["S", "4a", 0.1111, 0.1543, 0.5927]], "relaxed_in": "r²SCAN", "starting_structure": "a calculated one from the Alexandria database"}, "values": {"host_band_gap_eV": 3.6, "p_type_limit_above_valence_band_eV": -0.08, "n_type_limit_below_conduction_band_eV": 0.45, "growth_for_these_limits": "the best for each doping"}, "ground_state": {"method": "r²SCAN", "program": "our DFT code", "energy_above_hull_meV_per_atom": 31, "magnetic_order": "none"}, "notes_on_the_results": {"notes": ["Aligned by the mean electrostatic potential, HSE06's valence-band top lies 0.41 eV below r²SCAN's, and its conduction-band bottom 0.13 eV above r²SCAN's, whose gap is 3.05 eV with the supercell's settings. The chemical potentials are bounded by the crystal's competing phases, calculated in our DFT code with r²SCAN at 0 K. Any lower form of its own formula is ignored. These energies put the crystal 31 meV per atom above its competing phases of other formulas, so it is taken as level with them, which narrows the chemical potentials' range or fixes them.", "p-type limit: −0.08 eV, counted from the valence-band top into the gap, and so inside the band. Only with the Fermi level there would the S vacancy (2+) cost nothing. In a gap this wide, the error in that edge leaves it open whether p-type doping is hindered. This is with chemical potentials, counted from the elements at 0 K, of −1.62 eV for Cd, −2.44 eV for Be and 0.00 eV for S, in equilibrium with elemental S, solid BeS from the Materials Project and solid CdS from the Materials Project.", "In that growth, with the Fermi level at the valence-band top, the formation energies, in the order in which the donors would pin it, are 0.16 eV for the S vacancy (2+), 0.45 eV for interstitial Be (2+), 1.04 eV for S on Be (3+, spin 1/2), 0.88 eV for interstitial Cd (2+), 1.79 eV for S on Be (4+), 0.92 eV for S on Be (2+), 0.92 eV for S on Cd (2+), 2.08 eV for Be on S (4+), 2.21 eV for Cd on S (4+), 2.43 eV for Cd on S (3+, spin 1/2), 2.07 eV for Cd on S (2+), 3.11 eV for Be on S (3+, spin 1/2), 1.30 eV for S on Cd (+, spin 1/2), 1.60 eV for S on Be (+, spin 1/2), 3.55 eV for Be on S (2+), 1.90 eV for the S vacancy (+, spin 1/2), 2.78 eV for interstitial Be (+, spin 1/2), 3.35 eV for interstitial Cd (+, spin 1/2), 4.22 eV for Cd on S (+, spin 1/2) and 5.66 eV for Be on S (+, spin 1/2). Where a defect costs more at a greater charge, by these energies it never takes that charge with the Fermi level in the gap. Around the S vacancy (2+), its 2 nearest Be (at first 2.13 Å away) move about 0.6 Å outwards, and its 2 nearest Cd (at first 2.54 Å away) move about 0.55 Å outwards.", "n-type limit: 0.45 eV, counted from the conduction-band bottom into the gap. With the Fermi level there, the Cd vacancy (2−) costs nothing. This is with chemical potentials, counted from the elements at 0 K, of 0.00 eV for Cd, −0.82 eV for Be and −1.62 eV for S, in equilibrium with elemental Cd, solid BeS from the Materials Project and solid CdS from the Materials Project.", "In that growth, with the Fermi level at the conduction-band bottom, the formation energies, in the order in which the acceptors would pin it, are −0.90 eV for the Cd vacancy (2−), −0.70 eV for the Be vacancy (2−), 1.71 eV for the S vacancy (2−), 3.94 eV for S on Be (4−), 5.43 eV for Cd on S (5−, spin 1/2), 4.48 eV for Cd on S (4−, spin 1), 4.48 eV for Be on S (4−), 3.40 eV for Cd on S (3−, spin 1/2), 3.66 eV for Be on S (3−, spin 1/2), 4.09 eV for S on Be (3−, spin 1/2), 2.87 eV for Cd on S (2−), 2.89 eV for S on Be (2−), 2.99 eV for interstitial S (2−), 1.64 eV for the S vacancy (−, spin 1/2), 3.90 eV for Be on S (2−), 1.95 eV for the Be vacancy (−, spin 1/2), 1.97 eV for the Cd vacancy (−, spin 1/2), 3.09 eV for Cd on S (−, spin 1/2), 3.84 eV for interstitial S (−, spin 1/2), 4.00 eV for Be on S (−, spin 1/2) and 4.29 eV for S on Be (−, spin 1/2). Where a defect costs more at a greater charge, by these energies it never takes that charge with the Fermi level in the gap. Around the Cd vacancy (2−), its 4 nearest S (at first 2.54 Å away) move about 0.1 Å inwards.", "HSE06 often falls short in a gap this wide. DD-RSH-CAM, a hybrid whose exact exchange follows the crystal's screening in r²SCAN, puts the band edges 4.1 eV apart, by our DFT code and without spin–orbit coupling. With its edges in place of HSE06's, the same defects would give a p-type limit of 0.23 eV and an n-type limit of 0.69 eV. In our tests on four oxides and nitrides, published n-type limits lay within about 0.2 eV of DD-RSH-CAM's, and three p-type ones between the two hybrids'.", "S on Cd (4+) and S on Cd (3+) are left out, since each doesn't hold that charge here, and takes electrons from the valence band or from distant atoms. Whether a defect holds a charge was tested only in PBEsol or r²SCAN, so a state that is left out might be held with the Fermi level between r²SCAN's band edge and HSE06's. The p-type limit lies beyond r²SCAN's own band edge, so such a state could pin the Fermi level sooner. A hole or an electron in a wide orbital that is made of a band's own states is taken to move with that band's edge from r²SCAN to HSE06. The formation energies above include that change, which is 0.41 eV for the Cd vacancy (−, spin 1/2) and 0.41 eV for the Be vacancy (−, spin 1/2)."]}, "run_times": {"this_property": ["Our DFT code, r²SCAN single point (16 atoms, 36 k-points): 12 s on 4 vCPUs (AMD EPYC).", "Our DFT code, HSE06 single point (16 atoms, 3×3×3 k-mesh): 41 s on 16 vCPUs (AMD EPYC).", "Our DFT code, r²SCAN single point with band energies (16 atoms, 64 k-points, bands at 4 k-points): 17 s on 4 vCPUs (AMD EPYC).", "Our DFT code, r²SCAN DFPT Γ-point phonons, permittivity and Born charges with their ground state (16 atoms, 36 k-points, further k-points of its own for the field's response): 2.8 min on 4 vCPUs (Intel Xeon 6975P-C).", "pydefect, finite-size charge corrections, 123 runs: 2 to 3 s each on 4 vCPUs, summing to 4.5 min.", "Our DFT code, r²SCAN DFPT permittivity and Born charges with their ground state (16 atoms, 36 k-points, further k-points of its own for the field's response): 21 s on 16 vCPUs (AMD EPYC).", "Our DFT code, RPA@r²SCAN dielectric matrix at one q-point with its ground state (16 atoms, 2 k-points, 1,275 empty bands, 150 eV screening cutoff): 27 s on 16 vCPUs (AMD EPYC).", "Our DFT code, DD-RSH-CAM single point (16 atoms, 3×3×3 k-mesh): 47 s on 16 vCPUs (AMD EPYC).", "Its runs, timed or not, include those on the perfect crystal, and any on an element, but not those behind its hull of competing phases."]}}